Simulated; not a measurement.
{"step": "AlH(Cp)* → Al(Cp)* + H*", "abbreviations": {"Cp": "cyclopentadienyl, C5H5"}, "face": "Al₃Ti(110)", "about": "Part of a network of reactions for the thermal atomic layer deposition of Al3Ti on itself. The slab was cut from the crystal at rev-vdW-DF2's lattice (a = 3.833, c = 8.610 Å), and is 8.1 Å thick, with its lowest 57% of atoms held and Al outermost. In rev-vdW-DF2 it had the lowest surface energy of 23 endings of 9 low-index faces that aren't polar, each in its smallest cell, at chemical potentials midway between those of the film's equilibria with its two neighbouring solids. In rev-vdW-DF2's tests of this slab with Cl, CO and an adatom, a finer k-mesh than the energies' moved an energy of adsorption by up to 0.03 eV (1.9%), a wider cell (where the site was the same) by 0.007 eV (0.5%), and more held layers by 0.07 eV (4.5%), where the percentages are of those energies' mean size.", "method": "Plane-wave PAW DFT in our DFT code. rev-vdW-DF2 made the structures and vibrations, from starts that learned potentials proposed, and r²SCAN+rVV10, optB88-vdW and RPBE are single points on those structures. optB88-vdW is close kin to rev-vdW-DF2, so their agreement shows little, and RPBE has no dispersion, so it binds large fragments too weakly. A star marks what is adsorbed. Each fragment is alone in its cell on a clean face, where a film that grows is crowded and rough. Energies are electronic, with no zero-point energy unless they say so. The slab is Al66Ti18, with its lowest 48 atoms held, in a cell of 1.40 nm² by 25 Å, with a dipole correction. Its k-mesh is 2×2 shifted for structures and 3×3 shifted for energies, which are extrapolated from a Gaussian smearing of 0.2 eV. Each energy had a search for lower electronic states. rev-vdW-DF2's also tested for a magnet, and the other methods have spin only where it found one. Wavenumbers are with the slab held still, so by the reduced mass the stretch of a bond to one of its atoms is too low, by up to about half where that atom is much the lighter. Reactants and products are each at their lowest found, and apart, from runs that aren't among those timed here. Atoms count as bonded within 1.22 times the sum of their covalent radii plus 0.1 Å, and hollows of different stacking aren't told apart.", "search": "The learned potential PET-MAD began 18 scans and 40 guesses with the bonds half made, and refined the lowest, which it also tried at 24 other places. Another learned potential climbed from 32 copies of the lowest tops. DFT tried 2 of the lowest paths, and a lower one may exist. Moves between sites and conformers are taken to be faster than the step. One calculator jumped between all these structures, which is the likely cause of any warning on its trajectory's energy.", "known_errors": ["Against 15 barriers of small molecules on Ru, Rh, Ir and NiAl, derived from measurements (three are those of functionals that match molecular beams, one of them RPBE), the mean absolute error was 0.41 eV (46% of the mean size) in rev-vdW-DF2, 0.50 (55%) in r²SCAN+rVV10, 0.35 (39%) in optB88-vdW and 0.16 (18%) in RPBE. On average rev-vdW-DF2 put the 7 from the gas 0.56 eV (77%) too low, the 5 splittings on the surface 0.29 eV (31%) too low and the 3 recombinations 0.28 eV (22%) too high. In rev-vdW-DF2, 29 differences between them of over 0.2 eV (0.87 on average) were 58% off, and 86% had the right sign. So rev-vdW-DF2 missed our pass mark (0.2 eV and 25%, with differences under 50% off and 85% right in sign). RPBE met it. Trends between faces are barely tested. No measured case had a halogen, a precursor or a large ligand, or was on Mo or a silicide.", "In all 26 whole reactions that were checked against tabulated enthalpies (of metal halides, carbonyls and RuO₄), all four methods put the way from the gaseous precursor to the film too far uphill, by a mean 1.6 to 1.9 eV a molecule (47% to 57% of the mean size). Their spread doesn't show this error, and how it's shared among the steps is unknown.", "A random 162 steps were searched again on PET-MAD alone, about three times as hard and from another seed. In rev-vdW-DF2 its top was over 0.1 eV lower (about 14% of a typical barrier) in 24, and that much higher in 11. Only 10 of the lower ones were converged saddles that lead to the products, and those were at most 0.5 eV lower.", "As a test of the program alone, VASP made r²SCAN+rVV10 single points on the same structures for 1099 steps of smaller fragments without spin. Its barriers differed from our DFT code's by a mean 0.004 eV (0.6% of their mean size), and by at most 0.03."], "outcome": "The top is a saddle that was converged on DFT's forces, with a negative curvature along its mode. DFT relaxations from its two sides gave the structures before and after it. Those could stop at 0.05 eV/Å, so either may be a shelf and no true minimum.", "top_above_the_reactants_eV": {"rev-vdW-DF2": 0.4, "r²SCAN+rVV10": 0.36, "optB88-vdW": 0.42, "RPBE": 0.28, "range": "0.14 eV, 38% of their mean size (0.06 eV without RPBE)"}, "reaction_energy_eV": {"rev-vdW-DF2": 0.02, "r²SCAN+rVV10": -0.05, "optB88-vdW": 0.07, "RPBE": -0.05, "range": "0.12 eV, of values near zero (0.12 eV without RPBE)", "signs": "differ"}, "rates": {"about": "By transition-state theory, at kT/h over the highest in free energy of the top and the two sides, with no tunnelling, diffusion or count of equivalent paths. Where two fragments meet, a constant is per site, and is to be multiplied by both coverages. The adsorbate's atoms vibrate harmonically on a rigid slab, with imaginary modes and those under 50 cm⁻¹ raised to that, which understates the entropy of what is loosely bound.", "°C": [200, 300, 400], "forward": {"rev-vdW-DF2_zero_point_change_to_the_top_eV": -0.03, "rev-vdW-DF2_prefactor_over_the_top_at_300_°C_per_s": "1.9e+13", "log10_rate_constant_per_s": {"rev-vdW-DF2": [9.3, 10.0, 10.6], "r²SCAN+rVV10": [9.8, 10.4, 10.9], "optB88-vdW": [9.1, 9.9, 10.4], "RPBE": [10.6, 11.1, 11.5], "range": [1.5, 1.2, 1.1], "range_without_RPBE": [0.7, 0.5, 0.5]}}, "backward": {"rev-vdW-DF2_zero_point_change_to_the_top_eV": -0.05, "rev-vdW-DF2_prefactor_over_the_top_at_300_°C_per_s": "1.2e+13", "log10_rate_constant_per_s": {"rev-vdW-DF2": [9.5, 10.1, 10.6], "r²SCAN+rVV10": [9.1, 9.9, 10.4], "optB88-vdW": [9.8, 10.4, 10.9], "RPBE": [10.0, 10.6, 11.0], "range": [0.9, 0.7, 0.6], "range_without_RPBE": [0.7, 0.5, 0.5]}}}, "in_rev-vdW-DF2": {"apart": {"AlH(Cp)*": "Al to 4 Al and 1 Ti; H to 1 Al", "Al(Cp)*": "Al to 4 Al and 1 Ti", "H*": "H to 2 Al and 1 Ti"}, "along_the_path": {"before": {"eV_against_the_top_on_the_structures_mesh": -0.41, "parting_Al1–H12_Å": 1.79, "bonded": "Al to 4 Al and 1 Ti; H to 1 Al"}, "top": {"eV_against_the_top_on_the_structures_mesh": 0.0, "parting_Al1–H12_Å": 3.2, "bonded": "Al to 4 Al and 1 Ti; H to 1 Al"}, "after": {"eV_against_the_top_on_the_structures_mesh": -0.09, "parting_Al1–H12_Å": 3.49, "bonded": "Al to 4 Al and 1 Ti; H to 2 Al"}}, "at_the_top": {"bonds_to_the_slab_Å": {"Al1–Ti(s)": [2.61], "Al1–Al(s)": [2.88, 2.95, 2.98, 3.0], "H12–Al(s)": [1.67]}, "own_bonds_Å": {"Al1–C2": 2.24, "Al1–C4": 2.25, "C2–C4": 1.43, "Al1–C6": 2.32, "C4–C6": 1.42, "Al1–C8": 2.34, "C6–C8": 1.42, "Al1–C10": 2.29, "C2–C10": 1.43, "C8–C10": 1.42}, "bader_charge_e": -0.69, "bader_charges_e": {"Al1": 0.81, "C2": -0.24, "C4": -0.23, "C6": -0.2, "C8": -0.2, "C10": -0.21}, "work_function_eV": {"clean": 4.3, "with_it": 3.9}, "d_band_centre_of_the_bonded_atoms_when_clean_eV": 1.23, "largest_move_of_a_slab_atom_Å": 0.11, "wavenumbers_cm-1": "364i 41 43 55 112 133 156 213 218 410 416 589 592 783 784 810 836 837 877 878 1000 1002 1051 1052 1114 1243 1335 1340 1414 1415 1510 3123 3129 3139 3143 3155", "structure_Å": "Al1 0.00 0.00 1.38; C2 0.25 1.02 3.35; H3 0.29 2.11 3.38; C4 -0.92 0.22 3.42; H5 -1.94 0.59 3.50; C6 -0.53 -1.14 3.33; H7 -1.19 -2.00 3.32; C8 0.89 -1.18 3.19; H9 1.50 -2.08 3.07; C10 1.37 0.15 3.20; H11 2.41 0.46 3.08; H12 -2.39 2.12 1.49; Ti(s) -0.14 0.06 -1.23; Al(s) -1.54 -2.11 -0.06; Al(s) 1.24 2.27 -0.04; Al(s) 1.25 -2.15 -0.08; Al(s) -1.52 2.24 0.07"}}, "run_times": ["a search for a fragment's poses with the learned potential PET-MAD (96 atoms): 351 s on 16 vCPUs (AMD EPYC).", "a search for a step's saddles with the learned potential PET-MAD (96 atoms): 802 s on 16 vCPUs (AMD EPYC).", "rev-vdW-DF2 search for a saddle and its ends in our DFT code, with the learned potential PET-MAD choosing the steps, 2 runs (96 atoms): 471 to 1,875 s each on 16 vCPUs (Intel Xeon).", "rev-vdW-DF2 relaxation of a slab in our DFT code (84 atoms): 22 s on 16 vCPUs (AMD EPYC).", "rev-vdW-DF2 single point on a slab in our DFT code, with a search for lower electronic states, 3 runs (84 to 96 atoms): 16 to 807 s each on 16 vCPUs (AMD EPYC, Intel Xeon).", "r²SCAN+rVV10 single point on a slab in our DFT code, with a search for lower electronic states, 2 runs (84 to 96 atoms): 87 to 437 s each on 16 vCPUs (AMD EPYC, Intel Xeon).", "optB88-vdW single point on a slab in our DFT code, with a search for lower electronic states, 2 runs (84 to 96 atoms): 23 to 52 s each on 16 vCPUs (AMD EPYC).", "RPBE single point on a slab in our DFT code, with a search for lower electronic states, 2 runs (84 to 96 atoms): 21 to 66 s each on 16 vCPUs (AMD EPYC, Intel Xeon).", "searches for saddles and their ends with a learned potential, and not DFT (96 atoms): 27 s on one shared H100.", "rev-vdW-DF2 force constants of an adsorbate by finite differences in our DFT code, 2 runs (96 atoms): 591 to 594 s each on 16 vCPUs (Intel Xeon)."]}